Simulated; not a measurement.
{"formula": "ScFe5Ga7", "space_group": "Imm2", "property": "orbital make-up of the electronic states", "method": {"name": "r²SCAN, with Löwdin's projections of the states", "program": "our DFT code", "known_error": "In our tests on 61 crystals, our DFT code and VASP agreed within 0.05 eV on a centre and 1 point on a share nine times in ten, but another choice of orbitals often changes a share by 10 to 60% of itself, and typically moves a centre by 0.1 eV, or by 0.3 for an early metal's d and 0.7 for a metal's p."}, "notes": ["Our DFT code projects the states on free atoms' orbitals, made orthogonal by Löwdin's method, and our own script averages over energy, so counts and shares are approximate.", "A shell's centre is the mean energy of the middle 80% of its filled states, over all its element's atoms, and its marks are the means around their 10% and 90% points. Its count includes its share of the bonds, so a formally empty shell has one too.", "Energies are from the Fermi level, and states are counted down to −12 eV, or −17 for Sc 3d, Ga 4s and Ga 4p. A shell may have gaps between its marks, so its centre is a mean and needn't be a level. Weight in a distant band can pull a mark far out, and the centre too.", "Densities of states are of both spins, and are converged to about 5%, except beside narrow peaks and in dips. Those at the Fermi level are averaged over about 0.1 eV, so beside a steep edge they take in its tail.", "The rest of the states lies in shells that aren't named, such as most elements' outer s, or in no orbital, as between the atoms. Most metals' empty p shells aren't projected on, so their neighbours' counts and shares take in part of that weight.", "The d shell of Sc is wide enough to take in part of the neighbours' states, so its weight in the filled states and at the Fermi level can be too high.", "The remaining notes are on the crystal's structure and ground state.", "r²SCAN puts the magnetic metals Cr, Fe and Co too low in energy beside many of their compounds, so one that has been made can seem unstable, most of all where that element is among its competing phases.", "r²SCAN can give a metal moments that are too large, or that the real one lacks, and can choose the wrong order."], "structure": {"cell": {"a": 5.025, "b": 8.567, "c": 8.569}, "sites": [["Sc", "2a", 0, 0, 0], ["Fe", "2b", 0, 0.5, 0.2633], ["Fe", "8e", 0.2479, 0.2505, 0.7543], ["Ga", "2a", 0, 0, 0.3375], ["Ga", "2a", 0, 0, 0.6756], ["Ga", "2b", 0, 0.5, 0.7343], ["Ga", "4d", 0, 0.3012, 0.4978], ["Ga", "4d", 0, 0.3359, 0.0107]], "relaxed_in": "r²SCAN", "starting_structure": "a calculated one from the Alexandria database"}, "values": {"filled_shells": {"Sc 3d": {"electrons_per_atom": 1.9, "centre_eV": -2.09, "lower_mark_eV": -6.3, "upper_mark_eV": -0.3}, "Fe 3d": {"electrons_per_atom": 6.8, "centre_eV": -2.59, "lower_mark_eV": -4.5, "upper_mark_eV": -0.8}, "Ga 4s": {"electrons_per_atom": 1.1, "centre_eV": -6.93, "lower_mark_eV": -10.4, "upper_mark_eV": -2.6}, "Ga 4p": {"electrons_per_atom": 2.3, "centre_eV": -3.97, "lower_mark_eV": -8.7, "upper_mark_eV": -1.0}}, "states_at_the_fermi_level_per_eV_per_atom": 0.41, "mean_states_per_eV_per_atom_in_ranges_from_the_fermi_level": {"−1.5 to 0 eV": 0.62, "−0.3 to 0 eV": 0.42, "0 to 0.3 eV": 0.39, "0 to 1.5 eV": 0.52}, "shares_at_the_fermi_level_percent": {"Fe 3d": 59, "Ga 4p": 21, "Sc 3d": 11, "Ga 4s": 4, "the rest": 5}, "states_at_the_fermi_level_per_eV_per_atom_of_its_element": {"Sc 3d": 0.61, "Fe 3d": 0.63, "Ga 4s": 0.032, "Ga 4p": 0.16}}, "ground_state": {"method": "r²SCAN", "program": "our DFT code", "energy_above_hull_meV_per_atom": 12, "magnetic_order": "ferromagnetic"}, "notes_on_the_results": {"notes": ["Within 1.5 eV of the Fermi level the density of states, per eV and atom and averaged over about 0.1 eV, is highest (0.88) at the lower end of that range. Within 1.5 eV of the Fermi level it is lowest (0.38) at +0.20 eV."]}, "run_times": {"this_property": ["Our DFT code, r²SCAN single point with density of states (13 atoms, 8×8×8 k-mesh, 15×15×15 k-mesh for the density of states, spin-polarised): 5.2 min on 16 vCPUs (AMD EPYC)."]}}